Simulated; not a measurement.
{"formula": "CaZn7Al5", "space_group": "Imm2", "property": "Bader charges", "method": {"name": "r²SCAN, with Bader's analysis of the density", "program": "our DFT code", "known_error": "In our tests on over 100 crystals, our DFT code's and VASP's mean charges of an element differed by 0.01 e in the median, and by about 0.3 e at most, in perchlorates, where our DFT code's match a calculation with all the electrons."}, "notes": ["Sites are numbered by element in the order of the structure's list, and are given only where an element's atoms differ by 0.05 e or more.", "A Bader charge is not an oxidation state: in a salt it's usually smaller, and in an alloy it also counts how the atoms share the space.", "Our own script averages the atoms' charges, and gives any maximum of the density on a bond between two like atoms of a non-metal or metalloid to those atoms.", "Electrons between the atoms, as in an electride, count as an atom's unless the density has a maximum there."], "structure": {"cell": {"a": 5.553, "b": 8.857, "c": 8.73}, "sites": [["Ca", "2a", 0, 0, 0], ["Zn", "2a", 0, 0, 0.3497], ["Zn", "2a", 0, 0, 0.6437], ["Zn", "2b", 0, 0.5, 0.2833], ["Zn", "4d", 0, 0.2764, 0.4994], ["Zn", "4d", 0, 0.3543, 0.9967], ["Al", "2b", 0, 0.5, 0.7232], ["Al", "8e", 0.2483, 0.255, 0.2478]], "relaxed_in": "r²SCAN", "starting_structure": "a calculated one from the Alexandria database"}, "values": {"mean_charges_e": {"Ca": 1.34, "Zn": -0.57, "Al": 0.53}, "charges_of_unlike_sites_e": {"Zn1": -0.36, "Zn2": -0.41, "Zn3": -0.71, "Zn4": -0.78, "Zn5": -0.48, "Al1": 0.24, "Al2": 0.61}, "mean_basin_volumes_Å3": {"Ca": 14.0, "Zn": 18.6, "Al": 14.1}}, "ground_state": {"method": "r²SCAN", "program": "our DFT code", "energy_above_hull_meV_per_atom": 77, "magnetic_order": "none"}, "run_times": {"this_property": ["Our DFT code, r²SCAN single point with Bader charges (13 atoms, 384 k-points): 17 s on 16 vCPUs (AMD EPYC)."]}}